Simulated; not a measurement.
{"step": "(Cp)* → CHCHCHCHCH*", "abbreviations": {"Cp": "cyclopentadienyl, C5H5"}, "face": "Ir(111)", "about": "Part of a network of reactions for the thermal atomic layer deposition of Ir on itself. The slab was cut from the crystal at rev-vdW-DF2's lattice (a = 3.859 Å), and is 11.1 Å thick, with its lowest 67% of atoms held. In rev-vdW-DF2's tests of this slab with Cl, CO and an adatom, a finer k-mesh than the energies' moved an energy of adsorption by up to 0.02 eV (1.0%), a wider cell (where the site was the same) by 0.05 eV (2.3%), and more held layers by 0.06 eV (2.9%), where the percentages are of those energies' mean size.", "method": "Plane-wave PAW DFT in our DFT code. rev-vdW-DF2 made the structures and vibrations, from starts that learned potentials proposed, and r²SCAN+rVV10, optB88-vdW and RPBE are single points on those structures. optB88-vdW is close kin to rev-vdW-DF2, so their agreement shows little, and RPBE has no dispersion, so it binds large fragments too weakly. A star marks what is adsorbed. Each fragment is alone in its cell on a clean face, where a film that grows is crowded and rough. Energies are electronic, with no zero-point energy unless they say so. The slab is Ir96, with its lowest 64 atoms held, in a cell of 1.03 nm² by 27.5 Å, with a dipole correction. Its k-mesh is 2×2 shifted for structures and 3×3 shifted for energies, which are extrapolated from a Gaussian smearing of 0.2 eV. Each energy had a search for lower electronic states. rev-vdW-DF2's also tested for a magnet, and the other methods have spin only where it found one. Wavenumbers are with the slab held still, so by the reduced mass the stretch of a bond to one of its atoms is too low, by up to about half where that atom is much the lighter. Reactants and products are each at their lowest found, and apart, from runs that aren't among those timed here. Atoms count as bonded within 1.22 times the sum of their covalent radii plus 0.1 Å, and hollows of different stacking aren't told apart.", "search": "The learned potential PET-MAD began 18 scans and 40 guesses with the bonds half made, and refined the lowest, which it also tried at 24 other places. Another learned potential climbed from 32 copies of the lowest tops. DFT tried 2 of the lowest paths, and a lower one may exist. Moves between sites and conformers are taken to be faster than the step. One calculator jumped between all these structures, which is the likely cause of any warning on its trajectory's energy.", "known_errors": ["Against 15 barriers of small molecules on Ru, Rh, Ir and NiAl, derived from measurements (three are those of functionals that match molecular beams, one of them RPBE), the mean absolute error was 0.41 eV (46% of the mean size) in rev-vdW-DF2, 0.50 (55%) in r²SCAN+rVV10, 0.35 (39%) in optB88-vdW and 0.16 (18%) in RPBE. On average rev-vdW-DF2 put the 7 from the gas 0.56 eV (77%) too low, the 5 splittings on the surface 0.29 eV (31%) too low and the 3 recombinations 0.28 eV (22%) too high. In rev-vdW-DF2, 29 differences between them of over 0.2 eV (0.87 on average) were 58% off, and 86% had the right sign. So rev-vdW-DF2 missed our pass mark (0.2 eV and 25%, with differences under 50% off and 85% right in sign). RPBE met it. Trends between faces are barely tested. No measured case had a halogen, a precursor or a large ligand, or was on Mo or a silicide.", "A random 162 steps were searched again on PET-MAD alone, about three times as hard and from another seed. In rev-vdW-DF2 its top was over 0.1 eV lower (about 14% of a typical barrier) in 24, and that much higher in 11. Only 10 of the lower ones were converged saddles that lead to the products, and those were at most 0.5 eV lower.", "As a test of the program alone, VASP made r²SCAN+rVV10 single points on the same structures for 1099 steps of smaller fragments without spin. Its barriers differed from our DFT code's by a mean 0.004 eV (0.6% of their mean size), and by at most 0.03."], "outcome": "The top is a saddle that was converged on DFT's forces, with a negative curvature along its mode. DFT relaxations from its two sides gave the structures before and after it. Those could stop at 0.05 eV/Å, so either may be a shelf and no true minimum.", "top_above_the_reactants_eV": {"rev-vdW-DF2": 1.13, "r²SCAN+rVV10": 1.17, "optB88-vdW": 1.19, "RPBE": 1.21, "range": "0.08 eV, 7% of their mean size (0.06 eV without RPBE)"}, "reaction_energy_eV": {"rev-vdW-DF2": 0.11, "r²SCAN+rVV10": 0.09, "optB88-vdW": 0.15, "RPBE": 0.19, "range": "0.10 eV, 74% of their mean size (0.06 eV without RPBE)", "signs": "agree"}, "rates": {"about": "By transition-state theory, at kT/h over the highest in free energy of the top and the two sides, with no tunnelling, diffusion or count of equivalent paths. Where two fragments meet, a constant is per site, and is to be multiplied by both coverages. The adsorbate's atoms vibrate harmonically on a rigid slab, with imaginary modes and those under 50 cm⁻¹ raised to that, which understates the entropy of what is loosely bound.", "°C": [200, 300, 400], "forward": {"rev-vdW-DF2_zero_point_change_to_the_top_eV": -0.09, "rev-vdW-DF2_prefactor_over_the_top_at_300_°C_per_s": "7.1e+12", "log10_rate_constant_per_s": {"rev-vdW-DF2": [1.6, 3.7, 5.1], "r²SCAN+rVV10": [1.3, 3.4, 4.8], "optB88-vdW": [1.0, 3.2, 4.7], "RPBE": [0.9, 3.0, 4.5], "range": [0.7, 0.7, 0.6], "range_without_RPBE": [0.6, 0.5, 0.4]}}, "backward": {"rev-vdW-DF2_zero_point_change_to_the_top_eV": -0.02, "rev-vdW-DF2_prefactor_over_the_top_at_300_°C_per_s": "1.0e+13", "log10_rate_constant_per_s": {"rev-vdW-DF2": [2.3, 4.2, 5.5], "r²SCAN+rVV10": [1.7, 3.7, 5.1], "optB88-vdW": [2.2, 4.1, 5.4], "RPBE": [2.4, 4.3, 5.6], "range": [0.7, 0.6, 0.5], "range_without_RPBE": [0.6, 0.5, 0.4]}}}, "in_rev-vdW-DF2": {"apart": {"(Cp)*": "C to 1 Ir (×5)", "CHCHCHCHCH*": "C to 2 Ir (×2); C to 1 Ir (×3)"}, "along_the_path": {"before": {"eV_against_the_top_on_the_structures_mesh": -1.09, "parting_C1–C9_Å": 1.44, "bonded": "C to 1 Ir (×5)"}, "top": {"eV_against_the_top_on_the_structures_mesh": 0.0, "parting_C1–C9_Å": 2.02, "bonded": "C to 2 Ir; C to 1 Ir (×4)"}, "after": {"eV_against_the_top_on_the_structures_mesh": -0.94, "parting_C1–C9_Å": 2.81, "bonded": "C to 2 Ir; C to 1 Ir (×3); C to 3 Ir"}}, "at_the_top": {"bonds_to_the_slab_Å": {"C1–Ir(s)": [2.19, 2.21], "C3–Ir(s)": [2.18], "C5–Ir(s)": [2.19], "C7–Ir(s)": [2.16], "C9–Ir(s)": [1.98]}, "own_bonds_Å": {"C1–C3": 1.48, "C3–C5": 1.43, "C5–C7": 1.48, "C7–C9": 1.46}, "bader_charge_e": -0.24, "bader_charges_e": {"C1": -0.23, "C3": -0.06, "C5": -0.07, "C7": -0.07, "C9": -0.15}, "work_function_eV": {"clean": 5.75, "with_it": 4.63}, "d_band_centre_of_the_bonded_atoms_when_clean_eV": -2.13, "largest_move_of_a_slab_atom_Å": 0.17, "wavenumbers_cm-1": "478i 157 181 190 377 429 484 553 569 617 726 755 820 828 896 914 939 954 1023 1066 1129 1157 1261 1297 1352 3001 3017 3022 3057 3074", "structure_Å": "C1 0.00 0.00 1.81; H2 -0.17 0.80 2.54; C3 -0.32 -1.40 2.13; H4 -1.28 -1.63 2.59; C5 0.77 -2.33 2.17; H6 0.65 -3.32 2.62; C7 2.11 -1.71 2.12; H8 2.83 -2.06 2.87; C9 1.99 -0.27 1.92; H10 2.47 0.44 2.62; Ir(s) 1.37 0.30 0.13; Ir(s) -1.34 0.27 0.07; Ir(s) -0.03 -2.22 0.13; Ir(s) 2.76 -2.15 0.10"}}, "run_times": ["a search for a fragment's poses with the learned potential PET-MAD (106 atoms): 569 s on 16 vCPUs (AMD EPYC).", "a search for a step's saddles with the learned potential PET-MAD (106 atoms): 768 s on 16 vCPUs (AMD EPYC).", "rev-vdW-DF2 search for a saddle and its ends in our DFT code, with the learned potential PET-MAD choosing the steps (106 atoms): 1,042 s on 16 vCPUs (AMD EPYC).", "rev-vdW-DF2 relaxation of a slab in our DFT code (96 atoms): 58 s on 16 vCPUs (AMD EPYC).", "rev-vdW-DF2 single point on a slab in our DFT code, with a search for lower electronic states, 3 runs (96 to 106 atoms): 30 to 787 s each on 16 vCPUs (AMD EPYC).", "r²SCAN+rVV10 single point on a slab in our DFT code, with a search for lower electronic states, 2 runs (96 to 106 atoms): 206 to 313 s each on 16 vCPUs (AMD EPYC).", "optB88-vdW single point on a slab in our DFT code, with a search for lower electronic states, 2 runs (96 to 106 atoms): 52 to 95 s each on 16 vCPUs (AMD EPYC).", "RPBE single point on a slab in our DFT code, with a search for lower electronic states, 2 runs (96 to 106 atoms): 39 to 65 s each on 16 vCPUs (AMD EPYC).", "searches for saddles and their ends with a learned potential, and not DFT (106 atoms): 14 s on one shared H100.", "rev-vdW-DF2 force constants of an adsorbate by finite differences in our DFT code, 2 runs (106 atoms): 663 to 1,206 s each on 16 vCPUs (AMD EPYC)."]}